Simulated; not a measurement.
{"formula": "Ra2YPuO6", "space_group": "Fm-3m", "property": "orbital make-up of the electronic states", "method": {"name": "r²SCAN+U (U = 1 eV on Pu), with Löwdin's projections of the states", "program": "dft", "known_error": "We haven't tested it with a U on an f shell, and without a U another choice of orbitals often changes a share by 10 to 60% of itself, and typically moves a centre by 0.1 eV, or by 0.3 for an early metal's d and 0.7 for a metal's p."}, "notes": ["The DFT code projects the states on free atoms' orbitals, made orthogonal by Löwdin's method, and our own script averages over energy, so counts and shares are approximate.", "A shell's centre is the mean energy of the middle 80% of its filled states, over all its element's atoms, and its marks are the means around their 10% and 90% points. Its count includes its share of the bonds, so a formally empty shell has one too.", "What a shell has below the lowest energy that is counted, as in the 2s bands of N, O and F, is left out, so its count can be short.", "Energies are from the valence-band top, and states are counted down to −12 eV. A shell may have gaps between its marks, so its centre is a mean and needn't be a level. Weight in a distant band can pull a mark far out, and the centre too.", "The U lowers the filled states of the shell that it acts on and raises the empty ones, so these figures depend on its size.", "In reality the 5f states of Pu are much changed by spin–orbit coupling and by correlation, which are left out, so their figures are only a rough guide.", "The shares of the highest filled and the lowest empty state are means over any states that are degenerate with them. Those within 0.3 eV can differ, since a flatter band nearby can outweigh that state.", "The rest of the states lies in shells that aren't named, such as most elements' outer s, or in no orbital, as between the atoms. Most metals' empty p shells aren't projected on, so their neighbours' counts and shares take in part of that weight.", "The empty d shell of Ra is projected on for the shares, and not for the counts.", "The d shells of Ra, Y and Pu are wide enough to take in part of the neighbours' states, so their weight in the filled states can be too high.", "The remaining notes are on the crystal's structure and ground state.", "Nearly all the compounds of Ra from which the hull is built are copies of like elements' compounds, so a missing competing phase is likelier than usual.", "r²SCAN+U can choose the wrong magnetic order, or give one to a crystal that really has none."], "caution": "The crystal's structure or ground state is in some doubt; see the notes after the results.", "structure": {"cell": {"a": 8.776}, "sites": [["Ra", "8c", 0.25, 0.25, 0.25], ["Y", "4a", 0, 0, 0], ["Pu", "4b", 0.5, 0.5, 0.5], ["O", "24e", 0.2561, 0, 0]], "relaxed_in": "r²SCAN+U (U = 1 eV on Pu)", "starting_structure": "a guess, made by putting other elements into another crystal's structure, with its cell estimated from like compounds, by learned potentials and a fit to DFT's volumes"}, "values": {"filled_shells": {"Y 4d": {"electrons_per_atom": 1.3, "centre_eV": -2.62, "lower_mark_eV": -5.4, "upper_mark_eV": -1.3}, "Pu 6d": {"electrons_per_atom": 1.7, "centre_eV": -3.03, "lower_mark_eV": -7.0, "upper_mark_eV": -2.4}, "Pu 5f": {"electrons_per_atom": 4.6, "centre_eV": -1.55, "lower_mark_eV": -2.7, "upper_mark_eV": -0.2}, "O 2p": {"electrons_per_atom": 4.9, "centre_eV": -1.98, "lower_mark_eV": -3.3, "upper_mark_eV": -0.7}}, "shares_within_0.3_eV_of_the_valence_band_top_percent": {"Pu 5f": 49, "O 2p": 44, "Ra 6d": 3, "Y 4d": 1, "the rest": 3}, "shares_within_0.3_eV_of_the_conduction_band_bottom_percent": {"Pu 5f": 99, "the rest": 1}, "shares_of_the_highest_filled_state_percent": {"O 2p": 53, "Pu 5f": 44, "the rest": 3}, "shares_of_the_lowest_empty_state_percent": {"Pu 5f": 99, "the rest": 1}}, "ground_state": {"method": "r²SCAN+U", "program": "dft", "energy_above_hull_meV_per_atom": 0, "magnetic_order": "antiferromagnetic"}, "notes_on_the_results": {"notes": ["The remaining notes are on the crystal's structure and ground state.", "The ground state's moments on plutonium are the spins alone, without the orbital moments that spin–orbit coupling brings. The real moments on plutonium, and their order, may be quite different, or they may vanish.", "The electrons with a U may settle in several states, and this is the lowest that a search found in this cell."]}, "run_times": {"this_property": ["r²SCAN+U single point with density of states, 2 runs (20 atoms, 5×5×5 k-mesh, 11×11×11 k-mesh for the density of states, spin-polarised): 35 to 60 s each on 16 vCPUs.", "Of these, the runs added for the analysis of the shells (methods run: r²SCAN+U) used 9.3 vCPU-minutes.", "Of these, the runs added for the analysis of the band edges (methods run: r²SCAN+U) used 16 vCPU-minutes.", "A calculation may also rest on runs that weren't added for it."]}}